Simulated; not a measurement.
{"formula": "HgBeTe2", "space_group": "I-42d", "property": "vacancy", "of": {"defect": "Be vacancy", "charge": 0}, "method": {"name": "r²SCAN+rVV10 supercell, relaxed in a fixed cell", "program": "dft", "known_error": "In 25 pure metals the vacancy's energy was 0.3 eV from the measured one on average and up to 1.1 eV off, and five vacancies other than O's in compounds with a gap were 0.2 to 1.1 eV too low; no alloy or metallic compound was checked, and of magnetic compounds only two oxides, whose O vacancies were 0.3 and 0.9 eV too high."}, "notes": ["It is in a supercell of 64 atoms that repeats every 12.3 Å.", "In the compound the chemical potential of Be is at most its element's, and wherever it is lower, the vacancy costs less by as much.", "This functional tends to spread holes that may really be localised, with a distortion and a deep level, and no starting structure was made to localise a single one.", "Only the neutral defect was calculated, though in a crystal with a gap a charged one may cost less.", "The values leave out spin–orbit coupling.", "The remaining notes are on the crystal's structure and ground state.", "The gap in r²SCAN+rVV10 is typically 20 to 30% too narrow, by our tests.", "With spin–orbit coupling a gap in r²SCAN+rVV10 is usually too narrow, so it needn't be nearer the real one than the gap without."], "structure": {"cell": {"a": 6.127, "c": 11.804}, "sites": [["Hg", "4a", 0, 0, 0], ["Be", "4b", 0, 0, 0.5], ["Te", "8d", 0.3021, 0.25, 0.125]], "relaxed_in": "r²SCAN+rVV10", "starting_structure": "a calculated one from the Alexandria database"}, "values": {"formation_energy_with_its_atom_put_in_its_element_eV": 1.94, "the_same_with_no_atom_moved_eV": 2.17, "element_as": "hcp Be (space group P6_3/mmc)", "change_of_net_moment_muB": 0.0}, "ground_state": {"method": "r²SCAN+rVV10", "program": "dft", "energy_above_hull_meV_per_atom": 13, "magnetic_order": "none"}, "notes_on_the_results": {"notes": ["Relaxing moves the nearest atoms: 4 Te by 0.09 Å inwards.", "The crystal's gap in r²SCAN+rVV10 is 1.45 eV, and the vacancy leaves 2.0 holes in the valence band or near it. Electrons or holes crowd the band of so small a cell, and an estimate of that, 0.09 eV, has been taken off the energy.", "A learned potential (PET-OMat) gave DFT its first guess, and found no other low minimum by pushing the atoms around this vacancy. Two further starting structures for DFT had a new bond between two of the vacancy's anions. Those gave no clearly lower form. Also relaxed: the same site from a starting structure with bonded anions, 0.28 eV higher (its largest move is Te's 0.52 Å and its shortest new contact is Te–Te at 2.86 Å); the same site from a starting structure with bonded anions, 0.47 eV higher (its largest move is Te's 0.90 Å and its shortest new contact is Te–Te at 2.87 Å). A hybrid might put the form with bonded anions lowest, since a functional without exact exchange favours holes that are spread out. HSE with 34.5% exact exchange and spin–orbit coupling puts the Te–Te pair of CdTe's Cd vacancy 0.52 eV under the tetrahedral form (Kavanagh et al., arXiv:2103.00984)."]}, "run_times": {"this_property": ["The learned potential PET-OMat, relaxations of a supercell with a vacancy (63 atoms, 1 defect position): 27 s on 16 vCPUs (AMD EPYC).", "r²SCAN+rVV10 relaxation in a fixed cell, 4 runs (9 k-points): from 31 s (63 atoms, 4 steps) to 1.8 min (63 atoms, 6 steps) on 16 vCPUs (AMD EPYC), summing to 4.6 min.", "r²SCAN+rVV10 single point, 8 runs (63 atoms): from 24 s (9 k-points) to 96 s (9 k-points, spin-polarised) on 16 vCPUs (AMD EPYC), summing to 8.2 min.", "r²SCAN+rVV10 single point, 2 runs (8 atoms): 6 s (128 k-points) and 8 s (72 k-points) on 4 vCPUs (Intel Xeon 6975P-C).", "Together these used 3.6 vCPU-hours.", "Its runs, timed or not, include those on the perfect crystal, but not any shared ones behind its element's energy."]}}